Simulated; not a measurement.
{"material": "amorphous SiO₂/largely crystalline HfO₂ with an oxide layer of Zr, at 3.6×10¹⁴ cations/cm²", "family": "thinner and thicker dipole layers between amorphous silica and largely crystalline hafnia", "design": {"dopant": "Zr", "codopant": null, "share": 50, "cations": 4}, "added_cations_1e14_per_cm2": {"Zr": 3.63}, "method": "Learned potentials made this structure. NEP89 quenched the two films, and PET-MAD relaxed them, and then, with every mass set to 25 u, melted the middle of the stack at 5000 K, held it at 3200 K for 4.5 ps, cooled it to 1400 K in 9 ps and then to 100 K, and relaxed it. r²SCAN at 500 eV (PAW, Γ point, dipole correction) then relaxed it for up to 12 steps, towards 0.12 eV/Å. Atoms tagged 0 stayed where the potentials put them, and those tagged 2 moved as one body. The undoped stacks' and crystalline oxides' values were calculated beforehand in the DFT code, with the same PAW files. A threshold shift is the vacuum step of a blank, which is the same stack with a layer of HfO₂, less this stack's. The blank's layer has as many cations as this one. What HSE06 adds to the blank is taken from a blank with eight. No cell was tested for whether bonds still join the silica to the hafnia.", "check_against_measurements": "At this dose the method failed its check. With La, Al and Y, mean shifts from the blank were 0.165 V off, where predicting no shift gives 0.166, though the three came out in the measured order. From the stack with no layer, which wasn't the check's zero, they were 0.05 V off. The measured values were interpolated or scaled from other doses, and the other elements and quantities are unchecked at this one. No measured shift was compared for Zr.", "limits": "There is no silicon channel, gate metal or fixed charge, and the layer was put at the interface by hand. The potentials have no explicit long-range electrostatics. PET-MAD's energies favour large dipoles more than r²SCAN's do, so it probably exaggerates differences between layers. The slab's free faces can set its gap. The melt's height is fixed by an assumed volume for each oxide, which the added thickness mostly repeats.", "note": "This is one small glass. Its step scatters from glass to glass by 0.6 to 1.2 V, depending on the layer, so only the mean of many is a prediction. A state's shares are as the DFT code divides it among the atoms, and another division would give other shares.", "zero_of_the_shifts": "The blank only adds HfO₂ to HfO₂, which should shift nothing, yet its vacuum step lies 0.21 ± 0.05 V from that of the stack with no layer, for an unknown cause. So the zero of these shifts is unsure by about that much, and those from the blank were mostly more negative than the measured ones. This layer's mean shift is negative from the blank and positive from the stack with no layer, so the calculation doesn't show which way it moves a threshold.", "threshold_shift_of_all_cells_V": {"mean": -0.005, "standard_error": 0.066, "cells": 126, "mean_from_the_stack_with_no_layer": 0.207}, "r2SCAN": {"vacuum_step_hafnia_less_silica_eV": -1.369, "slab_gap_eV": 3.699, "highest_filled_state_shares": {"Si": 0.0, "O": 0.95, "Hf": 0.05, "Zr": 0.0}, "lowest_empty_state_shares": {"Si": 0.01, "O": 0.33, "Hf": 0.08, "Zr": 0.58}, "threshold_shift_V": -0.795, "largest_force_left_eV_per_angstrom": 0.097, "dopants": {"Zr": {"effective_coordination_number": 4.84, "oxygen_bond_angstrom": 2.055, "share_of_its_oxygens_on_Si": 0.33, "share_of_its_oxygens_on_Hf": 0.53}}, "Si_O_Si_bridges": 43, "oxygens_on_one_Si": 10, "O_O_bonds": 0}, "structure_from_the_learned_potentials": {"cell_angstrom": [10.5, 10.5, 28.0], "elements": "Si Si O O Si O Si O O O O O Si O O O Si O O O O Si O O Si O O O O O Si O O O O O O Si O O Si O O O Si O O O O O O Si O Si O O O Si O Si Si O Si Si Si Si Si O Si O Si O O O O Hf O Hf O O Hf O O Hf Hf Hf O Hf Hf O Hf O O O O O O O O Hf Hf O O O Hf Hf O Hf O O O O O Hf O O Hf Hf O O O Hf O O O O O Hf O O O Hf Hf O O O O Hf Hf Hf O O O O O O Zr O O O Zr O Zr Zr O O", "tags": "111011001010100101001111001110011000111011100111001000000111101000000110222122221111121121111222212122212212221121122211112111211122212211212121111111111111", "positions_angstrom": [[10.38, 10.319, 12.396], [10.221, 5.684, 10.694], [9.787, 7.175, 10.111], [8.092, 8.083, 7.848], [0.234, 3.037, 9.156], [5.492, 8.447, 12.392], [3.524, 4.917, 7.874], [3.116, 3.634, 6.929], [1.217, 10.399, 11.486], [4.098, 6.416, 5.382], [0.851, 3.588, 13.333], [0.769, 2.7, 5.953], [2.632, 0.112, 12.262], [2.774, 8.664, 6.352], [2.64, 6.227, 7.515], [7.72, 1.644, 9.747], [5.498, 5.743, 6.014], [0.384, 4.58, 9.67], [1.29, 6.825, 5.426], [4.812, 10.078, 5.946], [5.523, 9.297, 9.915], [4.491, 5.239, 10.657], [0.053, 8.943, 13.277], [3.726, 0.2, 11.104], [6.309, 0.128, 6.14], [5.06, 5.32, 7.521], [4.479, 6.869, 10.524], [3.98, 4.762, 12.121], [3.567, 4.618, 9.472], [6.863, 2.955, 7.583], [2.055, 2.389, 6.909], [5.166, 1.531, 9.415], [2.781, 9.282, 13.279], [10.346, 6.828, 7.767], [1.585, 2.335, 8.467], [8.13, 5.674, 8.861], [2.488, 1.444, 13.212], [8.732, 1.608, 10.987], [5.612, 2.37, 13.233], [6.619, 6.899, 5.958], [1.112, 2.104, 13.877], [10.138, 2.206, 10.419], [8.739, 5.113, 11.237], [3.594, 10.123, 8.381], [2.75, 7.057, 6.121], [6.09, 4.763, 10.525], [7.046, 7.192, 10.671], [8.103, 2.422, 12.247], [6.418, 1.572, 5.381], [9.166, 7.465, 5.526], [10.421, 1.062, 13.452], [3.431, 10.082, 6.775], [10.021, 4.987, 6.016], [7.791, 7.989, 6.241], [2.642, 0.963, 6.411], [6.151, 4.342, 5.407], [6.517, 0.387, 7.725], [1.455, 8.743, 14.18], [9.052, 0.068, 11.501], [5.633, 7.982, 10.851], [4.494, 0.051, 9.676], [9.66, 3.036, 7.936], [7.454, 5.633, 10.358], [9.029, 7.041, 8.687], [10.364, 6.546, 6.156], [6.956, 3.012, 5.95], [6.589, 1.735, 8.611], [8.534, 3.008, 5.554], [9.867, 3.431, 6.361], [0.804, 6.0, 11.808], [7.192, 2.303, 13.59], [7.341, 9.453, 5.688], [5.969, 7.354, 22.613], [8.361, 9.103, 20.606], [3.161, 0.353, 22.56], [5.54, 3.649, 17.258], [5.64, 2.104, 20.802], [9.778, 0.35, 21.091], [5.968, 0.354, 22.613], [3.112, 9.104, 20.604], [0.554, 5.544, 13.691], [1.077, 2.107, 15.51], [1.204, 9.857, 18.173], [2.938, 2.377, 18.525], [0.27, 3.597, 16.995], [7.113, 9.103, 22.19], [1.322, 9.72, 15.436], [8.283, 2.183, 18.469], [4.527, 7.354, 21.086], [9.212, 6.042, 13.968], [2.636, 8.627, 18.555], [9.01, 5.11, 16.647], [5.465, 9.874, 15.168], [5.64, 5.603, 20.801], [3.111, 2.104, 20.604], [0.719, 0.35, 22.616], [3.111, 5.607, 20.604], [1.098, 1.918, 18.011], [8.409, 3.854, 22.565], [8.206, 5.578, 18.446], [1.864, 5.6, 22.191], [5.968, 3.854, 22.615], [0.389, 9.102, 20.803], [4.0, 9.134, 17.214], [7.114, 5.603, 22.192], [1.864, 2.101, 22.191], [5.938, 5.991, 13.852], [7.113, 2.102, 22.192], [0.719, 3.851, 22.619], [3.16, 3.853, 22.559], [4.245, 4.374, 15.621], [4.41, 7.341, 18.966], [8.361, 2.104, 20.607], [5.528, 7.6, 17.431], [9.196, 9.572, 16.595], [3.161, 7.354, 22.562], [9.777, 7.351, 21.092], [4.528, 3.854, 21.087], [4.17, 0.576, 18.944], [9.654, 3.833, 18.852], [2.144, 4.188, 17.705], [2.636, 5.739, 16.414], [0.389, 5.601, 20.804], [4.029, 2.075, 16.823], [1.969, 7.032, 17.671], [9.618, 7.303, 18.927], [0.388, 2.102, 20.806], [5.004, 0.366, 17.125], [4.459, 3.757, 18.87], [9.165, 0.354, 18.952], [0.721, 7.351, 22.616], [1.866, 9.1, 22.19], [9.777, 3.851, 21.092], [1.009, 4.947, 15.614], [8.41, 7.354, 22.566], [8.41, 0.352, 22.564], [7.081, 7.84, 15.182], [8.548, 8.923, 18.513], [4.528, 0.355, 21.088], [0.359, 0.409, 16.754], [5.639, 9.104, 20.8], [6.565, 1.772, 17.315], [8.361, 5.605, 20.606], [6.695, 9.537, 17.441], [9.357, 2.045, 16.803], [7.65, 0.981, 14.405], [7.688, 5.684, 15.08], [7.183, 7.363, 18.571], [4.257, 7.027, 15.812], [6.387, 5.623, 16.92], [5.168, 7.991, 14.258], [1.711, 7.15, 14.458], [4.988, 4.208, 13.748], [7.525, 9.833, 15.477], [7.181, 3.714, 14.537], [7.102, 3.873, 18.615]]}, "structure_after_r2SCAN": {"cell_angstrom": [10.5, 10.5, 28.0], "elements": "Si Si O O Si O Si O O O O O Si O O O Si O O O O Si O O Si O O O O O Si O O O O O O Si O O Si O O O Si O O O O O O Si O Si O O O Si O Si Si O Si Si Si Si Si O Si O Si O O O O Hf O Hf O O Hf O O Hf Hf Hf O Hf Hf O Hf O O O O O O O O Hf Hf O O O Hf Hf O Hf O O O O O Hf O O Hf Hf O O O Hf O O O O O Hf O O O Hf Hf O O O O Hf Hf Hf O O O O O O Zr O O O Zr O Zr Zr O O", "tags": "111011001010100101001111001110011000111011100111001000000111101000000110222122221111121121111222212122212212221121122211112111211122212211212121111111111111", "positions_angstrom": [[10.43, 10.31, 12.344], [10.226, 5.679, 10.685], [9.787, 7.173, 10.11], [8.092, 8.083, 7.848], [0.24, 3.038, 9.147], [5.491, 8.376, 12.367], [3.524, 4.917, 7.874], [3.116, 3.634, 6.929], [1.251, 10.4, 11.416], [4.098, 6.416, 5.382], [1.006, 3.544, 13.292], [0.769, 2.7, 5.953], [2.671, 0.079, 12.192], [2.774, 8.664, 6.352], [2.64, 6.227, 7.515], [7.723, 1.632, 9.745], [5.498, 5.743, 6.014], [0.382, 4.58, 9.652], [1.29, 6.825, 5.426], [4.812, 10.078, 5.946], [5.543, 9.262, 9.88], [4.504, 5.205, 10.649], [0.09, 8.944, 13.24], [3.778, 0.179, 11.065], [6.309, 0.128, 6.14], [5.06, 5.32, 7.521], [4.485, 6.83, 10.492], [4.029, 4.715, 12.125], [3.572, 4.592, 9.466], [6.863, 2.955, 7.583], [2.055, 2.389, 6.909], [5.173, 1.526, 9.405], [2.803, 9.248, 13.157], [10.346, 6.828, 7.767], [1.585, 2.335, 8.467], [8.13, 5.674, 8.861], [2.587, 1.399, 13.156], [8.764, 1.58, 10.96], [5.72, 2.218, 13.226], [6.619, 6.899, 5.958], [1.227, 2.054, 13.824], [10.157, 2.195, 10.401], [8.747, 5.103, 11.227], [3.594, 10.123, 8.381], [2.75, 7.057, 6.121], [6.102, 4.731, 10.518], [7.05, 7.169, 10.66], [8.179, 2.37, 12.252], [6.418, 1.572, 5.381], [9.166, 7.465, 5.526], [10.505, 1.054, 13.396], [3.431, 10.082, 6.775], [10.021, 4.987, 6.016], [7.791, 7.989, 6.241], [2.642, 0.963, 6.411], [6.151, 4.342, 5.407], [6.517, 0.387, 7.725], [1.531, 8.709, 14.084], [9.091, 0.039, 11.46], [5.633, 7.948, 10.82], [4.529, 0.03, 9.647], [9.66, 3.036, 7.936], [7.46, 5.613, 10.354], [9.029, 7.041, 8.687], [10.364, 6.546, 6.156], [6.956, 3.012, 5.95], [6.589, 1.735, 8.611], [8.534, 3.008, 5.554], [9.867, 3.431, 6.361], [0.834, 5.983, 11.774], [7.3, 2.145, 13.597], [7.341, 9.453, 5.688], [6.177, 7.146, 22.539], [8.569, 8.895, 20.532], [3.369, 0.145, 22.486], [5.762, 3.445, 17.189], [5.848, 1.896, 20.728], [9.986, 0.142, 21.017], [6.176, 0.146, 22.539], [3.32, 8.897, 20.529], [0.748, 5.495, 13.661], [1.221, 2.036, 15.455], [1.438, 9.714, 18.105], [3.154, 2.162, 18.454], [0.47, 3.456, 16.922], [7.32, 8.895, 22.116], [1.462, 9.672, 15.36], [8.482, 1.996, 18.411], [4.735, 7.146, 21.012], [9.385, 5.86, 13.958], [2.858, 8.483, 18.487], [9.22, 4.914, 16.59], [5.686, 9.644, 15.129], [5.848, 5.395, 20.727], [3.319, 1.897, 20.53], [0.927, 0.142, 22.542], [3.319, 5.399, 20.53], [1.299, 1.774, 17.95], [8.617, 3.647, 22.491], [8.41, 5.386, 18.387], [2.072, 5.393, 22.117], [6.176, 3.647, 22.541], [0.597, 8.894, 20.729], [4.22, 8.937, 17.14], [7.322, 5.395, 22.117], [2.072, 1.893, 22.117], [6.134, 5.801, 13.771], [7.321, 1.895, 22.117], [0.927, 3.644, 22.545], [3.368, 3.646, 22.485], [4.435, 4.199, 15.582], [4.626, 7.136, 18.887], [8.569, 1.897, 20.533], [5.744, 7.423, 17.367], [9.405, 9.393, 16.531], [3.369, 7.146, 22.488], [9.984, 7.143, 21.017], [4.736, 3.647, 21.013], [4.373, 0.364, 18.858], [9.848, 3.645, 18.798], [2.341, 4.014, 17.692], [2.857, 5.547, 16.464], [0.597, 5.394, 20.73], [4.233, 1.88, 16.744], [2.154, 6.897, 17.636], [9.829, 7.105, 18.854], [0.596, 1.894, 20.732], [5.218, 0.171, 17.018], [4.669, 3.545, 18.794], [9.409, 0.164, 18.866], [0.928, 7.143, 22.542], [2.073, 8.892, 22.116], [9.985, 3.643, 21.018], [1.246, 4.862, 15.587], [8.618, 7.146, 22.492], [8.618, 0.144, 22.49], [7.292, 7.626, 15.133], [8.77, 8.728, 18.438], [4.736, 0.147, 21.014], [0.525, 0.276, 16.731], [5.847, 8.896, 20.726], [6.766, 1.575, 17.275], [8.569, 5.398, 20.532], [6.927, 9.355, 17.373], [9.54, 1.894, 16.749], [7.785, 0.807, 14.364], [7.858, 5.476, 15.04], [7.402, 7.179, 18.492], [4.445, 6.839, 15.758], [6.591, 5.435, 16.87], [5.381, 7.767, 14.214], [1.805, 7.136, 14.353], [5.091, 4.056, 13.693], [7.75, 9.624, 15.4], [7.295, 3.51, 14.588], [7.303, 3.684, 18.551]]}, "run_times": ["melt and quench of 2 cells with the learned potential PET-MAD, 64 runs (156 atoms): 1,876 to 5,556 s each on 4 vCPUs (AMD EPYC, Intel Xeon).", "r²SCAN relaxation, 128 runs (156 atoms): 100 to 693 s each on 16 vCPUs (AMD EPYC, Intel Xeon).", "HSE06 single point, 4 runs (156 atoms): 367 to 879 s each on 16 vCPUs (AMD EPYC, Intel Xeon)."]}